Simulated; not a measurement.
{"property": "core-level binding energies and their shifts (XPS)", "surface": "bare NiAl(110)", "species": "ClF3 (chlorine trifluoride), after a reaction on the surface. It is split into Cl (bonded to the surface's Al and Ni) and 3 × F (bonded to the surface's Al). Within the adsorbate 3 Cl–F bonds opened. Within the slab 4 Al–Ni and 3 Al–Al bonds opened.", "structure_from": "r²SCAN+rVV10 in our DFT code relaxed it, after a search with a learned potential. That search was for the whole adsorbate and met this product on the way, so other products may lie lower, and the barrier to it wasn't calculated. In that functional it lies at -11.43 eV from the clean slab and the free adsorbate.", "series": ["Core levels of the products of the adsorption of fluorinating gases on bare NiAl(110), changing the gas", "Core levels of the products of the adsorption of the compounds MF3 on bare NiAl(110), changing the central atom M", "Core levels of the products of the adsorption of ClF3 on bare silicides and aluminides, changing the compound"], "slab": "The slab was cut from the bulk crystal, with 4 atomic layers. The lowest 2 are held at the bulk's places. Here its cell has 32 Ni, 32 Al, Cl and 3 F in all, on 0.92 nm², which makes 1.08 of the added species per nm².", "definition": "A binding energy is the energy that takes one electron out of that atom's core shell, with the other electrons relaxed and the nuclei held, as in the main line of an X-ray photoelectron spectrum (XPS). It counts from the Fermi level. For a shift from a gas, the clean face's work function is added. A shift is this line less the other, so that a positive one is a higher binding energy. Its initial-state part is the change in the depth of the shell's Kohn–Sham level without a hole, and its final-state part is the rest, which is negative where the hole is better screened. Satellites, multiplets and vibrations are left out.", "method": "Plane-wave PAW DFT in VASP 6.6.1, in r²SCAN, RPBE and PBEsol, all on that one structure, with a cutoff of 450 eV, real-space projectors, Gaussian smearing of 0.15 eV, a Γ-centred 3×3 mesh, and the Coulomb kernel cut off across the vacuum. The PAW files are Ni, Al_GW, Cl_GW and F. Each energy is the difference of two self-consistent total energies, with and without the hole (ΔSCF). The hole is spherical and has no spin, and the rest of the core is frozen. The runs have no spin. The electron goes to the Fermi level. Our own classical correction, for a charge and its mirror image with the calculated dipole, takes out the repulsion of the hole's periodic images. Charges are Bader's, from critic2, and count the hole's own. They're only a rough guide to a shift, since a hole makes its atom's basin swell, and the border between two atoms of one element moves easily. So a species' gain of Bader electrons overstates what the hole draws from the slab, most of all where its atom is bonded to the surface. A bond here is a distance within about 0.4 Å of the sum of two covalent radii.", "scale": "The calculation gives only differences, so each functional is made to match one measured line of each element, which no shift depends on: Cl 2p3/2 at 207.39 eV in HCl gas (as given by Beach, 1985); F 1s at 694.31 eV in HF gas (as given by Beach, 1985); Al 2p3/2 at 72.7 eV from the Fermi level in aluminium (as given by Preobrajenski et al., 2021); Ni 2p3/2 at 852.8 eV from the Fermi level in NiAl (as given by Hsu et al., 1988).", "known_errors": "Our lab check was on faces of metals, clean and with atoms or small molecules. r²SCAN missed 19 measured shifts of the substrate's own top atoms by 0.07 eV on average, or 20% of their mean size (RPBE by 0.06 eV and PBEsol by 0.06 eV), and by 0.1 at most, and had the right sign in 15 of the 15 of 0.2 eV or more. It missed 34 binding energies by 0.20 eV on average, or 0.05% (RPBE by 0.26 eV and PBEsol by 0.27 eV), and by 0.7 at most. In a change of those from one species or surface to another it missed by 0.29 eV, or 23% of the changes' mean size. That met our own marks. It had no case like this one, with such a species on this sort of substrate, so these values' errors may be larger. The scale of Al is set in a metallic crystal, and carries over to other materials less well. On such scales r²SCAN's binding energies of gases were off from measurements by -0.1 to +0.1 eV for Sn, -1.2 to -0.3 eV for Ti, -1.1 to -0.3 eV for Cr, +0.3 to +0.4 eV for Fe and +0.2 to +0.9 eV for Co (at most 0.3%), and no other element was tested. A distance between such a line and another element's has that error too, and shifts between like compounds should be surer. On the molecules by which we chose the PAW files, r²SCAN's shifts differed on average from those of all-electron PySCF, whose whole core relaxes, by 0.09 eV for Cl (3%; 7 molecules; 0.03 eV in the final-state part alone), 0.03 eV for F (3%; 8 molecules; 0.01 eV in the final-state part alone), 0.15 eV for Al (6%; 6 molecules; 0.09 eV in the final-state part alone) and 0.08 eV for Ni (8%; 3 molecules; 0.23 eV in the final-state part alone). In tests on Al, Cu or Ru, a line moved by 0.02 eV on average and 0.07 at most with the holes twice as far apart, at the same coverage (6 holes, in PBEsol); by 0.01 eV on average and 0.02 at most with a finer k-mesh (6 holes, in PBEsol); by 0.04 eV on average and 0.14 at most with a cutoff of 600 eV and exact projectors (6 holes, in r²SCAN). At the top of a tall species the holes' distance moved one by 0.11 eV. No thicker slab of a metal was tested. No shift of a surface species from a free molecule was checked against measurements, and such a one also has the error of the face's vacuum level. The lines are for this coverage, and include the field of the species in the other cells. In three PBEsol tests outside metals, a quarter of the coverage moved a line by 0.14 to 0.37 eV, or 14 to 27% of the species' change to the vacuum level. A line also depends on its structure: bonds 0.02 Å shorter moved one molecule's Hf 4f by 0.22 eV.", "substrate": {"about": "Its own lines are of a hole in a supercell of 128 atoms of the bulk crystal, at the slab's calculated lattice. The scales' crystals have lattices of their own, so even a pure metal's line can differ a little from the one that sets its scale.", "binding_energy_eV": {"Ni 2p3/2": {"r²SCAN": 852.87, "RPBE": 852.87, "PBEsol": 852.87}, "Al 2p3/2": {"r²SCAN": 72.42, "RPBE": 72.48, "PBEsol": 72.46}}, "clean_face's_work_function_eV": {"r²SCAN": 4.83, "RPBE": 4.62, "PBEsol": 4.81}, "work_function_with_the_species_in_r²SCAN_eV": 5.88}, "lines": [{"line": "Cl 2p3/2", "atom": "Cl1", "which_is": "Cl, bonded to 2 Ni and Al of the surface", "atoms_like_it_with_itself": 1, "bond_lengths_ang": {"surface Ni": [2.3, 2.38], "surface Al": [2.34]}, "height_over_the_clean_face's_outermost_heavy_atom_ang": 1.5, "binding_energy_eV": {"r²SCAN": 198.97, "RPBE": 199.02, "PBEsol": 199.06}, "shifts": [{"from": "free ClF3's Cl bonded to 3 F", "eV": {"r²SCAN": -8.99, "RPBE": -8.86, "PBEsol": -8.7}, "initial-state_part_in_r²SCAN_eV": -5.33, "final-state_part_in_r²SCAN_eV": -3.66}], "in_r²SCAN": {"bader_charge_without_and_with_the_hole_e": [-0.66, -0.1], "species'_gain_of_bader_electrons_with_the_hole": 0.47, "correction_for_the_hole's_images_already_included_eV": -0.01}}, {"line": "F 1s", "atom": "F2", "which_is": "F, bonded to 2 Al of the surface", "atoms_like_it_with_itself": 1, "bond_lengths_ang": {"surface Al": [1.84, 1.85]}, "height_over_the_clean_face's_outermost_heavy_atom_ang": 1.8, "binding_energy_eV": {"r²SCAN": 685.33, "RPBE": 685.24, "PBEsol": 685.34}, "shifts": [{"from": "free ClF3's F bonded to Cl (the mean of 3 such atoms, at 693.16 eV in r²SCAN, which lie from 692.35 to 694.77)", "eV": {"r²SCAN": -3.0, "RPBE": -3.13, "PBEsol": -3.02}, "initial-state_part_in_r²SCAN_eV": -0.87, "final-state_part_in_r²SCAN_eV": -2.13}], "in_r²SCAN": {"bader_charge_without_and_with_the_hole_e": [-0.93, -0.14], "species'_gain_of_bader_electrons_with_the_hole": 0.28, "correction_for_the_hole's_images_already_included_eV": -0.02}}, {"line": "F 1s", "atom": "F3", "which_is": "F, bonded to Al of the surface", "atoms_like_it_with_itself": 2, "bond_lengths_ang": {"surface Al": [1.68]}, "height_over_the_clean_face's_outermost_heavy_atom_ang": 1.9, "binding_energy_eV": {"r²SCAN": 683.27, "RPBE": 683.3, "PBEsol": 683.38}, "shifts": [{"from": "free ClF3's F bonded to Cl (the mean of 3 such atoms, at 693.16 eV in r²SCAN, which lie from 692.35 to 694.77)", "eV": {"r²SCAN": -5.06, "RPBE": -5.08, "PBEsol": -4.98}, "initial-state_part_in_r²SCAN_eV": -2.96, "final-state_part_in_r²SCAN_eV": -2.1}], "in_r²SCAN": {"bader_charge_without_and_with_the_hole_e": [-0.86, -0.07], "species'_gain_of_bader_electrons_with_the_hole": 0.27, "correction_for_the_hole's_images_already_included_eV": -0.03}}, {"line": "Al 2p3/2", "atom": "Al4", "which_is": "surface Al bonded to 2 Ni and Al, and to 2 F and Cl of the species", "atoms_like_it_with_itself": 1, "bond_lengths_ang": {"Ni": [2.37, 2.74], "Al": [2.9], "species F": [1.65, 1.85], "species Cl": [2.34]}, "height_over_the_clean_face's_outermost_heavy_atom_ang": 1.5, "binding_energy_eV": {"r²SCAN": 73.62, "RPBE": 73.62, "PBEsol": 73.54}, "shifts": [{"from": "the substrate's own line", "eV": {"r²SCAN": 1.19, "RPBE": 1.14, "PBEsol": 1.09}, "initial-state_part_in_r²SCAN_eV": 0.61, "final-state_part_in_r²SCAN_eV": 0.58}], "in_r²SCAN": {"bader_charge_without_and_with_the_hole_e": [2.14, 1.75], "correction_for_the_hole's_images_already_included_eV": -0.01}}, {"line": "Ni 2p3/2", "atom": "Ni5", "which_is": "surface Ni bonded to 5 Al and 4 Ni, and to Cl of the species", "atoms_like_it_with_itself": 2, "bond_lengths_ang": {"Al": [2.37, 2.37, 2.49, 2.54, 2.57], "Ni": [2.69, 2.82, 2.83, 2.91], "species Cl": [2.38]}, "height_over_the_clean_face's_outermost_heavy_atom_ang": -0.2, "binding_energy_eV": {"r²SCAN": 852.3, "RPBE": 852.31, "PBEsol": 852.31}, "shifts": [{"from": "the substrate's own line", "eV": {"r²SCAN": -0.57, "RPBE": -0.57, "PBEsol": -0.56}, "initial-state_part_in_r²SCAN_eV": -0.52, "final-state_part_in_r²SCAN_eV": -0.05}], "in_r²SCAN": {"bader_charge_without_and_with_the_hole_e": [-1.19, -0.53], "range_of_the_like_atoms'_initial-state_shifts_from_this_one_eV": [0.0, 0.09], "correction_for_the_hole's_images_already_included_eV": 0.0}}, {"line": "Al 2p3/2", "atom": "Al6", "which_is": "surface Al bonded to 6 Ni and 3 Al, and to F of the species", "atoms_like_it_with_itself": 1, "bond_lengths_ang": {"Ni": [2.46, 2.48, 2.54, 2.59, 2.63, 2.64], "Al": [2.92, 2.92, 2.96], "species F": [1.68]}, "height_over_the_clean_face's_outermost_heavy_atom_ang": 0.2, "binding_energy_eV": {"r²SCAN": 72.62, "RPBE": 72.68, "PBEsol": 72.64}, "shifts": [{"from": "the substrate's own line", "eV": {"r²SCAN": 0.2, "RPBE": 0.2, "PBEsol": 0.18}, "initial-state_part_in_r²SCAN_eV": 0.06, "final-state_part_in_r²SCAN_eV": 0.14}], "in_r²SCAN": {"bader_charge_without_and_with_the_hole_e": [1.94, 0.78], "correction_for_the_hole's_images_already_included_eV": 0.0}}, {"line": "Al 2p3/2", "atom": "Al7", "which_is": "surface Al bonded to 6 Ni and 3 Al, and to F of the species", "atoms_like_it_with_itself": 1, "bond_lengths_ang": {"Ni": [2.44, 2.51, 2.57, 2.6, 2.6, 2.64], "Al": [2.88, 2.9, 2.98], "species F": [1.84]}, "height_over_the_clean_face's_outermost_heavy_atom_ang": 0.1, "binding_energy_eV": {"r²SCAN": 72.9, "RPBE": 72.94, "PBEsol": 72.91}, "shifts": [{"from": "the substrate's own line", "eV": {"r²SCAN": 0.47, "RPBE": 0.46, "PBEsol": 0.46}, "initial-state_part_in_r²SCAN_eV": 0.55, "final-state_part_in_r²SCAN_eV": -0.08}], "in_r²SCAN": {"bader_charge_without_and_with_the_hole_e": [1.77, 0.5], "correction_for_the_hole's_images_already_included_eV": 0.0}}], "agreement_of_the_functionals": {"shifts_whose_sign_they_agree_on": 7, "shifts_whose_sign_they_disagree_on": 0, "their_mean_span": "0.10 eV, or 3% of the shifts' mean size"}, "clean_face's_top_atoms'_binding_energies_in_r²SCAN_eV": ["Al bonded to 6 Ni and 4 Al, 0.0 Å deep: 72.25", "Ni bonded to 6 Al and 4 Ni, 0.2 Å deep: 852.50", "Al bonded to 8 Ni and 6 Al, 2.1 Å deep: 72.27", "Ni bonded to 8 Al and 6 Ni, 2.1 Å deep: 852.83"], "structure": {"about": "In Å, with z along the outward normal. The atoms with lines are numbered, and the rest of the species and the slab's nearest atoms follow.", "cell_ang": [[11.43, 0.0, 0.0], [-5.715, 8.082, 0.0], [0.0, 0.0, 20.0]], "atoms": ["Cl1 0.00 0.00 0.00", "F2 -2.27 1.64 0.28", "F3 -0.07 -2.94 0.33", "Al4 -0.56 2.27 0.00", "Ni5 -1.48 -0.73 -1.72", "Al6 -0.09 -2.82 -1.34", "Al7 -2.93 1.38 -1.42", "F 0.00 2.75 1.48", "Ni 1.35 -0.70 -1.72", "Al -2.92 -0.66 -3.60", "Al -0.09 -0.63 -3.63", "Ni -1.45 3.48 -1.83", "Ni -4.31 3.35 -1.80", "Ni -1.61 -4.74 -1.76", "Al -3.00 -2.69 -1.54", "Ni -4.39 -0.64 -1.73", "Ni -1.51 1.38 -3.60", "Ni -1.49 -2.68 -3.57", "Ni -4.34 1.36 -3.64", "Ni 1.30 -2.67 -3.58", "Ni 1.27 3.37 -1.72", "Al -5.80 1.38 -1.53", "Al -2.90 5.41 -1.56", "Al -5.82 3.37 -3.62", "Al -2.94 3.40 -3.67", "Al -2.98 -6.72 -1.58", "Al -0.09 5.44 -1.50"]}, "run_times": ["the ground state of a slab in VASP, in PBEsol and then RPBE and then r²SCAN (68 atoms): 1,117 s on 16 vCPUs (Intel Xeon).", "a core hole of a slab in VASP, in PBEsol and then RPBE and then r²SCAN, 7 runs (68 atoms): 1,005 to 1,471 s each on 16 vCPUs (AMD EPYC, Intel Xeon)."]}